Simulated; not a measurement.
{"material": "amorphous B₀.₅Zr₀.₅O₁.₀₇N₀.₄₆ on 4H-SiC", "family": "amorphous insulators on GaN and silicon carbide", "design": {"channel": "4H-SiC", "host": "Zr", "guest": "B", "share": 0.5, "nitrogen": 0.3}, "what": "one periodic stack of amorphous B₀.₅Zr₀.₅O₁.₀₇N₀.₄₆ and 4H-SiC(0001), with two interfaces", "formula": "Zr22B22C120H24N24O53Si120", "method": "Quenched from the melt with the learned potential PET-MAD, and partly relaxed in r²SCAN with the channel's inner planes held. The barriers use this stack's line-up, HSE06 edges for the channel, and dielectric-dependent PBE0 edges for the vibrating glass. The channel is two mirrored halves, whose backs are capped with hydrogen and face each other across a gap.", "check_against_measurements": {"summary": "Barriers for holes were compared with 18 photoemission values from three groups, mostly of simple oxides on GaN. A change of insulator within one group's values was 0.63 eV off, against 1.03 eV for predicting no change, but among the metal oxides alone it was hardly better than predicting no change. Barriers for electrons failed the same check (1.6 eV off, no better than no change), and oxynitrides, the interface's own dipole and the other properties are unchecked.", "properties": {"barrier for holes": {"bar": "missed, with an error in a change of 0.63 eV, where 0.5 was allowed and predicting no change gives 1.03", "least_change_taken_as_resolved": "0.65 eV"}}, "failed": {"barrier for electrons": "an error in a change of 1.63 eV, against a bar of 0.50 and 1.60 for predicting no change"}}, "known_limit": "Against 12 measured cases on GaN and SiC, ten of this method's conduction edges were within about 0.8 eV, as often high as low. MgO's was about 3 eV too low, and that of an oxide of Al and Ti 1.5 eV too high. So a change in the barrier for electrons between insulators was no better than predicting none.", "caveats": ["By our own rule, a cell is partly crystallised if its cations' strongest Bragg peak is over half a perfect crystal's. Glassy ones have 0.15 to 0.4 of it, and some lie between.", "The hybrid's gaps of these glasses can miss those of real films by about 2 eV either way. Silica's is 9.9 eV against a measured 8.9 (Afanas'ev and Stesmans, 2000), and MgO's barriers on GaN are 2.3 eV for holes and 0.1 for electrons, against a measured 1.2 and 2.8 (Supardan and colleagues, 2019)."], "quench_ps": 13.8, "partly_crystallised": false, "strongest_bragg_peak_of_the_cations": 0.167, "barriers_ev": {"electrons": 0.434, "holes": 1.4}, "r2scan_gap_at_one_k_point_ev": 2.176, "largest_force_left_ev_angstrom": 0.247, "structure_from_learned_potential": {"lattice_angstrom": [[9.228, 5.328, 0.0], [-9.228, 5.328, 0.0], [0.0, 0.0, 44.67]], "sites_fractional": [["Si", 0.0058, 0.5003, 0.6155], ["Si", 0.1726, 0.8371, 0.6117], ["Si", 0.0046, 0.0062, 0.6137], ["Si", 0.1686, 0.3381, 0.6136], ["Si", 0.3378, 0.6755, 0.6124], ["Si", 0.3382, 0.1697, 0.6142], ["Si", 0.5092, 0.5051, 0.6143], ["Si", 0.6707, 0.8348, 0.6126], ["Si", 0.5, 0.0031, 0.6102], ["Si", 0.6675, 0.3386, 0.6118], ["Si", 0.8406, 0.6737, 0.6153], ["Si", 0.8271, 0.1661, 0.6158], ["C", 0.168, 0.6675, 0.5988], ["C", 0.3351, 0.0044, 0.5978], ["C", 0.1717, 0.1722, 0.6005], ["C", 0.3394, 0.5063, 0.6011], ["C", 0.5052, 0.8375, 0.5981], ["C", 0.5007, 0.3365, 0.5988], ["C", 0.6734, 0.6699, 0.5993], ["C", 0.836, 0.0046, 0.6005], ["C", 0.6673, 0.1709, 0.5992], ["C", 0.8395, 0.5053, 0.6013], ["C", 0.0041, 0.838, 0.5998], ["C", 0.9977, 0.3312, 0.6004], ["Si", 0.1663, 0.6662, 0.5569], ["Si", 0.3335, 0.001, 0.5563], ["Si", 0.1676, 0.1677, 0.5576], ["Si", 0.3346, 0.5013, 0.5577], ["Si", 0.5008, 0.8336, 0.5564], ["Si", 0.4995, 0.3336, 0.5569], ["Si", 0.668, 0.6668, 0.5572], ["Si", 0.8341, 0.0013, 0.5576], ["Si", 0.6672, 0.1675, 0.5568], ["Si", 0.835, 0.5016, 0.5579], ["Si", 0.0002, 0.8337, 0.5573], ["Si", 0.9988, 0.3324, 0.5578], ["C", 0.1667, 0.5, 0.5431], ["C", 0.3333, 0.8333, 0.5431], ["C", 0.1667, 1.0, 0.5431], ["C", 0.3333, 0.3333, 0.5431], ["C", 0.5, 0.6667, 0.5431], ["C", 0.5, 0.1667, 0.5431], ["C", 0.6667, 0.5, 0.5431], ["C", 0.8333, 0.8333, 0.5431], ["C", 0.6667, 1.0, 0.5431], ["C", 0.8333, 0.3333, 0.5431], ["C", 0.0, 0.6667, 0.5431], ["C", 0.0, 0.1667, 0.5431], ["Si", 0.1667, 0.5, 0.5007], ["Si", 0.3333, 0.8333, 0.5007], ["Si", 0.1667, 1.0, 0.5007], ["Si", 0.3333, 0.3333, 0.5007], ["Si", 0.5, 0.6667, 0.5007], ["Si", 0.5, 0.1667, 0.5007], ["Si", 0.6667, 0.5, 0.5007], ["Si", 0.8333, 0.8333, 0.5007], ["Si", 0.6667, 1.0, 0.5007], ["Si", 0.8333, 0.3333, 0.5007], ["Si", 0.0, 0.6667, 0.5007], ["Si", 0.0, 0.1667, 0.5007], ["C", 0.1667, 0.6667, 0.4866], ["C", 0.3333, 0.0, 0.4866], ["C", 0.1667, 0.1667, 0.4866], ["C", 0.3333, 0.5, 0.4866], ["C", 0.5, 0.8333, 0.4866], ["C", 0.5, 0.3333, 0.4866], ["C", 0.6667, 0.6667, 0.4866], ["C", 0.8333, 0.0, 0.4866], ["C", 0.6667, 0.1667, 0.4866], ["C", 0.8333, 0.5, 0.4866], ["C", 0.0, 0.8333, 0.4866], ["C", 0.0, 0.3333, 0.4866], ["Si", 0.1667, 0.6667, 0.4444], ["Si", 0.3333, 0.0, 0.4444], ["Si", 0.1667, 0.1667, 0.4444], ["Si", 0.3333, 0.5, 0.4444], ["Si", 0.5, 0.8333, 0.4444], ["Si", 0.5, 0.3333, 0.4444], ["Si", 0.6667, 0.6667, 0.4444], ["Si", 0.8333, 0.0, 0.4444], ["Si", 0.6667, 0.1667, 0.4444], ["Si", 0.8333, 0.5, 0.4444], ["Si", 0.0, 0.8333, 0.4444], ["Si", 0.0, 0.3333, 0.4444], ["C", 1.0, 0.5, 0.4304], ["C", 0.1667, 0.8333, 0.4304], ["C", 0.0, 0.0, 0.4304], ["C", 0.1667, 0.3333, 0.4304], ["C", 0.3333, 0.6667, 0.4304], ["C", 0.3333, 0.1667, 0.4304], ["C", 0.5, 0.5, 0.4304], ["C", 0.6667, 0.8333, 0.4304], ["C", 0.5, 1.0, 0.4304], ["C", 0.6667, 0.3333, 0.4304], ["C", 0.8333, 0.6667, 0.4304], ["C", 0.8333, 0.1667, 0.4304], ["Si", 1.0, 0.5, 0.388], ["Si", 0.1667, 0.8333, 0.388], ["Si", 0.0, 0.0, 0.388], ["Si", 0.1667, 0.3333, 0.388], ["Si", 0.3333, 0.6667, 0.388], ["Si", 0.3333, 0.1667, 0.388], ["Si", 0.5, 0.5, 0.388], ["Si", 0.6667, 0.8333, 0.388], ["Si", 0.5, 1.0, 0.388], ["Si", 0.6667, 0.3333, 0.388], ["Si", 0.8333, 0.6667, 0.388], ["Si", 0.8333, 0.1667, 0.388], ["C", 0.1667, 0.6667, 0.3739], ["C", 0.3333, 0.0, 0.3739], ["C", 0.1667, 0.1667, 0.3739], ["C", 0.3333, 0.5, 0.3739], ["C", 0.5, 0.8333, 0.3739], ["C", 0.5, 0.3333, 0.3739], ["C", 0.6667, 0.6667, 0.3739], ["C", 0.8333, 0.0, 0.3739], ["C", 0.6667, 0.1667, 0.3739], ["C", 0.8333, 0.5, 0.3739], ["C", 0.0, 0.8333, 0.3739], ["C", 0.0, 0.3333, 0.3739], ["H", 0.1667, 0.6667, 0.3499], ["H", 0.3333, 0.0, 0.3499], ["H", 0.1667, 0.1667, 0.3499], ["H", 0.3333, 0.5, 0.3499], ["H", 0.5, 0.8333, 0.3499], ["H", 0.5, 0.3333, 0.3499], ["H", 0.6667, 0.6667, 0.3499], ["H", 0.8333, 0.0, 0.3499], ["H", 0.6667, 0.1667, 0.3499], ["H", 0.8333, 0.5, 0.3499], ["H", 0.0, 0.8333, 0.3499], ["H", 0.0, 0.3333, 0.3499], ["Si", 0.9994, 0.4975, 0.9974], ["Si", 0.1628, 0.8322, 0.9975], ["Si", 0.9989, 0.9927, 0.9995], ["Si", 0.1662, 0.3309, 0.0013], ["Si", 0.332, 0.6644, 0.0006], ["Si", 0.3361, 0.1673, 0.0013], ["Si", 0.4976, 0.5072, 0.9993], ["Si", 0.6707, 0.8406, 0.9986], ["Si", 0.4959, 0.0024, 0.0008], ["Si", 0.666, 0.3348, 0.9994], ["Si", 0.8307, 0.664, 0.0008], ["Si", 0.8318, 0.164, 0.0008], ["C", 0.1657, 0.6665, 0.0121], ["C", 0.3292, 0.9979, 0.0144], ["C", 0.1666, 0.1633, 0.0136], ["C", 0.3316, 0.5, 0.0148], ["C", 0.4997, 0.8351, 0.0126], ["C", 0.5002, 0.3387, 0.0136], ["C", 0.6654, 0.6705, 0.0136], ["C", 0.8357, 0.9998, 0.0145], ["C", 0.6645, 0.1671, 0.0141], ["C", 0.8342, 0.4983, 0.0133], ["C", 0.999, 0.8287, 0.0146], ["C", 0.9988, 0.3332, 0.0138], ["Si", 0.166, 0.6667, 0.0555], ["Si", 0.3319, 0.9991, 0.0565], ["Si", 0.1664, 0.1656, 0.0563], ["Si", 0.3333, 0.5, 0.0568], ["Si", 0.5003, 0.8339, 0.056], ["Si", 0.5003, 0.3349, 0.0562], ["Si", 0.6665, 0.6678, 0.0561], ["Si", 0.8338, 0.9994, 0.0564], ["Si", 0.6662, 0.1669, 0.0563], ["Si", 0.8339, 0.4995, 0.0559], ["Si", 0.0001, 0.8325, 0.0563], ["Si", 0.9996, 0.3337, 0.0561], ["C", 0.1667, 0.5, 0.0703], ["C", 0.3333, 0.8333, 0.0703], ["C", 0.1667, 1.0, 0.0703], ["C", 0.3333, 0.3333, 0.0703], ["C", 0.5, 0.6667, 0.0703], ["C", 0.5, 0.1667, 0.0703], ["C", 0.6667, 0.5, 0.0703], ["C", 0.8333, 0.8333, 0.0703], ["C", 0.6667, 1.0, 0.0703], ["C", 0.8333, 0.3333, 0.0703], ["C", 0.0, 0.6667, 0.0703], ["C", 0.0, 0.1667, 0.0703], ["Si", 0.1667, 0.5, 0.1127], ["Si", 0.3333, 0.8333, 0.1127], ["Si", 0.1667, 1.0, 0.1127], ["Si", 0.3333, 0.3333, 0.1127], ["Si", 0.5, 0.6667, 0.1127], ["Si", 0.5, 0.1667, 0.1127], ["Si", 0.6667, 0.5, 0.1127], ["Si", 0.8333, 0.8333, 0.1127], ["Si", 0.6667, 1.0, 0.1127], ["Si", 0.8333, 0.3333, 0.1127], ["Si", 0.0, 0.6667, 0.1127], ["Si", 0.0, 0.1667, 0.1127], ["C", 0.1667, 0.6667, 0.1268], ["C", 0.3333, 0.0, 0.1268], ["C", 0.1667, 0.1667, 0.1268], ["C", 0.3333, 0.5, 0.1268], ["C", 0.5, 0.8333, 0.1268], ["C", 0.5, 0.3333, 0.1268], ["C", 0.6667, 0.6667, 0.1268], ["C", 0.8333, 0.0, 0.1268], ["C", 0.6667, 0.1667, 0.1268], ["C", 0.8333, 0.5, 0.1268], ["C", 0.0, 0.8333, 0.1268], ["C", 0.0, 0.3333, 0.1268], ["Si", 0.1667, 0.6667, 0.1691], ["Si", 0.3333, 0.0, 0.1691], ["Si", 0.1667, 0.1667, 0.1691], ["Si", 0.3333, 0.5, 0.1691], ["Si", 0.5, 0.8333, 0.1691], ["Si", 0.5, 0.3333, 0.1691], ["Si", 0.6667, 0.6667, 0.1691], ["Si", 0.8333, 0.0, 0.1691], ["Si", 0.6667, 0.1667, 0.1691], ["Si", 0.8333, 0.5, 0.1691], ["Si", 0.0, 0.8333, 0.1691], ["Si", 0.0, 0.3333, 0.1691], ["C", 1.0, 0.5, 0.1831], ["C", 0.1667, 0.8333, 0.1831], ["C", 0.0, 0.0, 0.1831], ["C", 0.1667, 0.3333, 0.1831], ["C", 0.3333, 0.6667, 0.1831], ["C", 0.3333, 0.1667, 0.1831], ["C", 0.5, 0.5, 0.1831], ["C", 0.6667, 0.8333, 0.1831], ["C", 0.5, 1.0, 0.1831], ["C", 0.6667, 0.3333, 0.1831], ["C", 0.8333, 0.6667, 0.1831], ["C", 0.8333, 0.1667, 0.1831], ["Si", 1.0, 0.5, 0.2255], ["Si", 0.1667, 0.8333, 0.2255], ["Si", 0.0, 0.0, 0.2255], ["Si", 0.1667, 0.3333, 0.2255], ["Si", 0.3333, 0.6667, 0.2255], ["Si", 0.3333, 0.1667, 0.2255], ["Si", 0.5, 0.5, 0.2255], ["Si", 0.6667, 0.8333, 0.2255], ["Si", 0.5, 1.0, 0.2255], ["Si", 0.6667, 0.3333, 0.2255], ["Si", 0.8333, 0.6667, 0.2255], ["Si", 0.8333, 0.1667, 0.2255], ["C", 0.1667, 0.6667, 0.2396], ["C", 0.3333, 0.0, 0.2396], ["C", 0.1667, 0.1667, 0.2396], ["C", 0.3333, 0.5, 0.2396], ["C", 0.5, 0.8333, 0.2396], ["C", 0.5, 0.3333, 0.2396], ["C", 0.6667, 0.6667, 0.2396], ["C", 0.8333, 0.0, 0.2396], ["C", 0.6667, 0.1667, 0.2396], ["C", 0.8333, 0.5, 0.2396], ["C", 0.0, 0.8333, 0.2396], ["C", 0.0, 0.3333, 0.2396], ["H", 0.1667, 0.6667, 0.2635], ["H", 0.3333, 0.0, 0.2635], ["H", 0.1667, 0.1667, 0.2635], ["H", 0.3333, 0.5, 0.2635], ["H", 0.5, 0.8333, 0.2635], ["H", 0.5, 0.3333, 0.2635], ["H", 0.6667, 0.6667, 0.2635], ["H", 0.8333, 0.0, 0.2635], ["H", 0.6667, 0.1667, 0.2635], ["H", 0.8333, 0.5, 0.2635], ["H", 0.0, 0.8333, 0.2635], ["H", 0.0, 0.3333, 0.2635], ["Zr", 0.6411, 0.6932, 0.6823], ["N", 0.2045, 0.8476, 0.6505], ["N", 0.1543, 0.8344, 0.9581], ["O", 0.5849, 0.057, 0.7643], ["Zr", 0.6391, 0.5338, 0.8157], ["O", 0.832, 0.0212, 0.7325], ["O", 0.4662, 0.3544, 0.8368], ["O", 0.712, 0.0296, 0.9176], ["O", 0.1433, 0.6409, 0.8331], ["O", 0.9106, 0.9909, 0.8219], ["Zr", 0.8127, 0.795, 0.9364], ["B", 0.7826, 0.1883, 0.6852], ["N", 0.2255, 0.536, 0.7955], ["N", 0.1121, 0.6909, 0.887], ["Zr", 0.545, 0.3979, 0.9338], ["N", 0.4943, 0.609, 0.8083], ["B", 0.4949, 0.3789, 0.7184], ["O", 0.1695, 0.3562, 0.6501], ["B", 0.2253, 0.8875, 0.7213], ["N", 0.5688, 0.7606, 0.8537], ["O", 0.2041, 0.0081, 0.706], ["O", 0.4213, 0.2388, 0.7295], ["O", 0.5363, 0.1755, 0.8417], ["B", 0.697, 0.5258, 0.8811], ["O", 0.3666, 0.8842, 0.8096], ["B", 0.4499, 0.631, 0.838], ["O", 0.6523, 0.3441, 0.6487], ["O", 0.3679, 0.9237, 0.7094], ["O", 0.6919, 0.4249, 0.7892], ["O", 0.4832, 0.0182, 0.9635], ["Zr", 0.8683, 0.4873, 0.7658], ["O", 0.1371, 0.2278, 0.7329], ["B", 0.5449, 0.2977, 0.8514], ["O", 0.028, 0.2193, 0.7933], ["Zr", 0.5546, 0.8561, 0.8982], ["Zr", 0.0226, 0.5351, 0.6997], ["O", 0.1689, 0.327, 0.9651], ["O", 0.1825, 0.4927, 0.6931], ["N", 0.3019, 0.5313, 0.8479], ["B", 0.3944, 0.0495, 0.8965], ["N", 0.7594, 0.0691, 0.8014], ["N", 0.831, 0.5508, 0.7246], ["N", 0.8474, 0.8044, 0.7138], ["B", 0.7361, 0.0172, 0.9477], ["O", 0.508, 0.5076, 0.7252], ["O", 0.3426, 0.7167, 0.6488], ["Zr", 0.2256, 0.1234, 0.7541], ["N", 0.8232, 0.1503, 0.963], ["O", 0.6461, 0.3809, 0.8737], ["N", 0.7709, 0.1396, 0.6538], ["B", 0.8885, 0.9314, 0.7354], ["O", 0.0066, 0.4914, 0.9603], ["B", 0.6204, 0.05, 0.6643], ["O", 0.4283, 0.9416, 0.8918], ["O", 0.9908, 0.9542, 0.7569], ["Zr", 0.011, 0.8767, 0.8029], ["O", 0.8145, 0.654, 0.9644], ["Zr", 0.223, 0.7362, 0.7831], ["Zr", 0.0927, 0.0278, 0.8799], ["B", 0.2178, 0.5678, 0.8267], ["O", 0.8595, 0.6946, 0.6529], ["O", 0.1375, 0.4611, 0.9122], ["O", 0.3522, 0.1679, 0.651], ["O", 0.7454, 0.8238, 0.8921], ["Zr", 0.2466, 0.3331, 0.813], ["O", 0.3427, 0.7231, 0.7489], ["B", 0.4398, 0.1059, 0.9508], ["O", 0.11, 0.7521, 0.708], ["O", 0.0053, 0.6839, 0.784], ["N", 0.7141, 0.6265, 0.8584], ["N", 0.4898, 0.5299, 0.9599], ["B", 0.6817, 0.735, 0.8678], ["O", 0.5377, 0.766, 0.7029], ["B", 0.8448, 0.6796, 0.7221], ["O", 0.5663, 0.3635, 0.6928], ["Zr", 0.0463, 0.866, 0.6741], ["O", 0.4671, 0.1468, 0.9208], ["O", 0.3377, 0.6536, 0.9629], ["O", 0.0156, 0.0034, 0.6503], ["Zr", 0.977, 0.2523, 0.7425], ["O", 0.3637, 0.167, 0.964], ["B", 0.4272, 0.6127, 0.9473], ["O", 0.6703, 0.8233, 0.649], ["B", 0.7114, 0.1327, 0.7792], ["O", 0.6522, 0.3366, 0.9631], ["B", 0.0752, 0.9017, 0.9468], ["N", 0.631, 0.0944, 0.6957], ["O", 0.8932, 0.2879, 0.7019], ["B", 0.1147, 0.7245, 0.8565], ["N", 0.2943, 0.0669, 0.8789], ["Zr", 0.2348, 0.3726, 0.8865], ["O", 0.3399, 0.3575, 0.7732], ["O", 0.4052, 0.3791, 0.9029], ["B", 0.5857, 0.4103, 0.663], ["B", 0.3387, 0.8425, 0.6535], ["O", 0.2272, 0.9081, 0.7527], ["O", 0.7834, 0.7374, 0.7987], ["B", 0.1341, 0.4481, 0.6645], ["Zr", 0.0108, 0.2757, 0.937], ["O", 0.4436, 0.6607, 0.9178], ["O", 0.7158, 0.562, 0.911], ["N", 0.2161, 0.0813, 0.8002], ["N", 0.4811, 0.9831, 0.6498], ["N", 0.097, 0.8403, 0.8412], ["Zr", 0.5388, 0.9118, 0.7312], ["N", 0.6849, 0.8686, 0.9593], ["O", 0.1655, 0.2205, 0.8512], ["N", 0.0713, 0.1788, 0.9057], ["O", 0.5959, 0.7915, 0.7639], ["N", 0.0313, 0.4936, 0.6534], ["Zr", 0.1437, 0.6547, 0.9271], ["Zr", 0.4297, 0.1214, 0.6879], ["Zr", 0.6739, 0.8449, 0.8058], ["O", 0.0369, 0.4734, 0.7438], ["O", 0.8128, 0.2692, 0.7684], ["O", 0.0235, 0.877, 0.9161], ["Zr", 0.3265, 0.0248, 0.8313], ["B", 0.9064, 0.1054, 0.8066], ["N", 0.5398, 0.5061, 0.6527], ["Zr", 0.4085, 0.5803, 0.7629], ["N", 0.9967, 0.962, 0.9617]]}, "structure_after_r2scan": {"lattice_angstrom": [[9.228, 5.328, 0.0], [-9.228, 5.328, 0.0], [0.0, 0.0, 44.67]], "sites_fractional": [["Si", 0.004, 0.4975, 0.6158], ["Si", 0.1704, 0.8346, 0.6119], ["Si", 0.0025, 0.0036, 0.614], ["Si", 0.1669, 0.3357, 0.6138], ["Si", 0.3357, 0.6729, 0.6124], ["Si", 0.3362, 0.1673, 0.614], ["Si", 0.5069, 0.5019, 0.6142], ["Si", 0.6683, 0.8319, 0.6127], ["Si", 0.4971, 0.0001, 0.6103], ["Si", 0.6653, 0.3356, 0.612], ["Si", 0.8375, 0.6704, 0.6152], ["Si", 0.8249, 0.1628, 0.6157], ["C", 0.166, 0.6652, 0.5988], ["C", 0.3329, 0.002, 0.5978], ["C", 0.1696, 0.1699, 0.6006], ["C", 0.3373, 0.504, 0.6011], ["C", 0.5035, 0.8353, 0.5982], ["C", 0.4992, 0.334, 0.5986], ["C", 0.6709, 0.6676, 0.5993], ["C", 0.8342, 0.0017, 0.6005], ["C", 0.6651, 0.1684, 0.5992], ["C", 0.8372, 0.5023, 0.6014], ["C", 0.0022, 0.8356, 0.5999], ["C", 0.9961, 0.3289, 0.6004], ["Si", 0.1659, 0.6658, 0.557], ["Si", 0.3331, 0.0007, 0.5563], ["Si", 0.1672, 0.1673, 0.5576], ["Si", 0.3344, 0.501, 0.5577], ["Si", 0.5006, 0.8333, 0.5565], ["Si", 0.4993, 0.3333, 0.5569], ["Si", 0.6677, 0.6665, 0.5572], ["Si", 0.8338, 0.0008, 0.5576], ["Si", 0.6666, 0.1671, 0.5569], ["Si", 0.8347, 0.501, 0.5579], ["Si", 0.0001, 0.8333, 0.5573], ["Si", 0.9984, 0.3318, 0.5578], ["C", 0.1667, 0.5, 0.5431], ["C", 0.3333, 0.8333, 0.5431], ["C", 0.1667, 1.0, 0.5431], ["C", 0.3333, 0.3333, 0.5431], ["C", 0.5, 0.6667, 0.5431], ["C", 0.5, 0.1667, 0.5431], ["C", 0.6667, 0.5, 0.5431], ["C", 0.8333, 0.8333, 0.5431], ["C", 0.6667, 1.0, 0.5431], ["C", 0.8333, 0.3333, 0.5431], ["C", 0.0, 0.6667, 0.5431], ["C", 0.0, 0.1667, 0.5431], ["Si", 0.1667, 0.5, 0.5007], ["Si", 0.3333, 0.8333, 0.5007], ["Si", 0.1667, 1.0, 0.5007], ["Si", 0.3333, 0.3333, 0.5007], ["Si", 0.5, 0.6667, 0.5007], ["Si", 0.5, 0.1667, 0.5007], ["Si", 0.6667, 0.5, 0.5007], ["Si", 0.8333, 0.8333, 0.5007], ["Si", 0.6667, 1.0, 0.5007], ["Si", 0.8333, 0.3333, 0.5007], ["Si", 0.0, 0.6667, 0.5007], ["Si", 0.0, 0.1667, 0.5007], ["C", 0.1667, 0.6667, 0.4866], ["C", 0.3333, 0.0, 0.4866], ["C", 0.1667, 0.1667, 0.4866], ["C", 0.3333, 0.5, 0.4866], ["C", 0.5, 0.8333, 0.4866], ["C", 0.5, 0.3333, 0.4866], ["C", 0.6667, 0.6667, 0.4866], ["C", 0.8333, 0.0, 0.4866], ["C", 0.6667, 0.1667, 0.4866], ["C", 0.8333, 0.5, 0.4866], ["C", 0.0, 0.8333, 0.4866], ["C", 0.0, 0.3333, 0.4866], ["Si", 0.1667, 0.6667, 0.4444], ["Si", 0.3333, 0.0, 0.4444], ["Si", 0.1667, 0.1667, 0.4444], ["Si", 0.3333, 0.5, 0.4444], ["Si", 0.5, 0.8333, 0.4444], ["Si", 0.5, 0.3333, 0.4444], ["Si", 0.6667, 0.6667, 0.4444], ["Si", 0.8333, 0.0, 0.4444], ["Si", 0.6667, 0.1667, 0.4444], ["Si", 0.8333, 0.5, 0.4444], ["Si", 0.0, 0.8333, 0.4444], ["Si", 0.0, 0.3333, 0.4444], ["C", 1.0, 0.5, 0.4304], ["C", 0.1667, 0.8333, 0.4304], ["C", 0.0, 0.0, 0.4304], ["C", 0.1667, 0.3333, 0.4304], ["C", 0.3333, 0.6667, 0.4304], ["C", 0.3333, 0.1667, 0.4304], ["C", 0.5, 0.5, 0.4304], ["C", 0.6667, 0.8333, 0.4304], ["C", 0.5, 1.0, 0.4304], ["C", 0.6667, 0.3333, 0.4304], ["C", 0.8333, 0.6667, 0.4304], ["C", 0.8333, 0.1667, 0.4304], ["Si", 1.0, 0.5, 0.388], ["Si", 0.1667, 0.8333, 0.388], ["Si", 0.0, 0.0, 0.388], ["Si", 0.1667, 0.3333, 0.388], ["Si", 0.3333, 0.6667, 0.388], ["Si", 0.3333, 0.1667, 0.388], ["Si", 0.5, 0.5, 0.388], ["Si", 0.6667, 0.8333, 0.388], ["Si", 0.5, 1.0, 0.388], ["Si", 0.6667, 0.3333, 0.388], ["Si", 0.8333, 0.6667, 0.388], ["Si", 0.8333, 0.1667, 0.388], ["C", 0.1667, 0.6667, 0.3739], ["C", 0.3333, 0.0, 0.3739], ["C", 0.1667, 0.1667, 0.3739], ["C", 0.3333, 0.5, 0.3739], ["C", 0.5, 0.8333, 0.3739], ["C", 0.5, 0.3333, 0.3739], ["C", 0.6667, 0.6667, 0.3739], ["C", 0.8333, 0.0, 0.3739], ["C", 0.6667, 0.1667, 0.3739], ["C", 0.8333, 0.5, 0.3739], ["C", 0.0, 0.8333, 0.3739], ["C", 0.0, 0.3333, 0.3739], ["H", 0.1667, 0.6667, 0.3499], ["H", 0.3333, 0.0, 0.3499], ["H", 0.1667, 0.1667, 0.3499], ["H", 0.3333, 0.5, 0.3499], ["H", 0.5, 0.8333, 0.3499], ["H", 0.5, 0.3333, 0.3499], ["H", 0.6667, 0.6667, 0.3499], ["H", 0.8333, 0.0, 0.3499], ["H", 0.6667, 0.1667, 0.3499], ["H", 0.8333, 0.5, 0.3499], ["H", 0.0, 0.8333, 0.3499], ["H", 0.0, 0.3333, 0.3499], ["Si", 0.0005, 0.4979, 0.997], ["Si", 0.1615, 0.831, 0.9975], ["Si", 0.9967, 0.9913, 0.9997], ["Si", 0.1651, 0.3294, 0.0012], ["Si", 0.3318, 0.6634, 0.0007], ["Si", 0.3351, 0.1654, 0.0017], ["Si", 0.4965, 0.5046, 1.0], ["Si", 0.6692, 0.8392, 0.9989], ["Si", 0.4949, 0.0002, 0.0016], ["Si", 0.6651, 0.3329, 0.9994], ["Si", 0.8297, 0.6623, 0.0011], ["Si", 0.8301, 0.1624, 0.0003], ["C", 0.1657, 0.666, 0.012], ["C", 0.3281, 0.9963, 0.0148], ["C", 0.1657, 0.1621, 0.0136], ["C", 0.33, 0.4983, 0.015], ["C", 0.4987, 0.8334, 0.0131], ["C", 0.4995, 0.3368, 0.0138], ["C", 0.6646, 0.669, 0.0138], ["C", 0.8343, 0.9993, 0.0146], ["C", 0.664, 0.1658, 0.0141], ["C", 0.834, 0.497, 0.0131], ["C", 0.9977, 0.8276, 0.0147], ["C", 0.9978, 0.3319, 0.0134], ["Si", 0.1659, 0.6666, 0.0554], ["Si", 0.3314, 0.9986, 0.0566], ["Si", 0.1662, 0.1653, 0.0562], ["Si", 0.3328, 0.4996, 0.0567], ["Si", 0.5001, 0.8334, 0.0561], ["Si", 0.5001, 0.3346, 0.0563], ["Si", 0.6663, 0.6676, 0.0561], ["Si", 0.8336, 0.9994, 0.0563], ["Si", 0.6664, 0.1669, 0.0563], ["Si", 0.834, 0.4991, 0.0558], ["Si", 0.9999, 0.8322, 0.0563], ["Si", 0.9992, 0.3333, 0.0559], ["C", 0.1667, 0.5, 0.0703], ["C", 0.3333, 0.8333, 0.0703], ["C", 0.1667, 1.0, 0.0703], ["C", 0.3333, 0.3333, 0.0703], ["C", 0.5, 0.6667, 0.0703], ["C", 0.5, 0.1667, 0.0703], ["C", 0.6667, 0.5, 0.0703], ["C", 0.8333, 0.8333, 0.0703], ["C", 0.6667, 1.0, 0.0703], ["C", 0.8333, 0.3333, 0.0703], ["C", 0.0, 0.6667, 0.0703], ["C", 0.0, 0.1667, 0.0703], ["Si", 0.1667, 0.5, 0.1127], ["Si", 0.3333, 0.8333, 0.1127], ["Si", 0.1667, 1.0, 0.1127], ["Si", 0.3333, 0.3333, 0.1127], ["Si", 0.5, 0.6667, 0.1127], ["Si", 0.5, 0.1667, 0.1127], ["Si", 0.6667, 0.5, 0.1127], ["Si", 0.8333, 0.8333, 0.1127], ["Si", 0.6667, 1.0, 0.1127], ["Si", 0.8333, 0.3333, 0.1127], ["Si", 0.0, 0.6667, 0.1127], ["Si", 0.0, 0.1667, 0.1127], ["C", 0.1667, 0.6667, 0.1268], ["C", 0.3333, 0.0, 0.1268], ["C", 0.1667, 0.1667, 0.1268], ["C", 0.3333, 0.5, 0.1268], ["C", 0.5, 0.8333, 0.1268], ["C", 0.5, 0.3333, 0.1268], ["C", 0.6667, 0.6667, 0.1268], ["C", 0.8333, 0.0, 0.1268], ["C", 0.6667, 0.1667, 0.1268], ["C", 0.8333, 0.5, 0.1268], ["C", 0.0, 0.8333, 0.1268], ["C", 0.0, 0.3333, 0.1268], ["Si", 0.1667, 0.6667, 0.1691], ["Si", 0.3333, 0.0, 0.1691], ["Si", 0.1667, 0.1667, 0.1691], ["Si", 0.3333, 0.5, 0.1691], ["Si", 0.5, 0.8333, 0.1691], ["Si", 0.5, 0.3333, 0.1691], ["Si", 0.6667, 0.6667, 0.1691], ["Si", 0.8333, 0.0, 0.1691], ["Si", 0.6667, 0.1667, 0.1691], ["Si", 0.8333, 0.5, 0.1691], ["Si", 0.0, 0.8333, 0.1691], ["Si", 0.0, 0.3333, 0.1691], ["C", 1.0, 0.5, 0.1831], ["C", 0.1667, 0.8333, 0.1831], ["C", 0.0, 0.0, 0.1831], ["C", 0.1667, 0.3333, 0.1831], ["C", 0.3333, 0.6667, 0.1831], ["C", 0.3333, 0.1667, 0.1831], ["C", 0.5, 0.5, 0.1831], ["C", 0.6667, 0.8333, 0.1831], ["C", 0.5, 1.0, 0.1831], ["C", 0.6667, 0.3333, 0.1831], ["C", 0.8333, 0.6667, 0.1831], ["C", 0.8333, 0.1667, 0.1831], ["Si", 1.0, 0.5, 0.2255], ["Si", 0.1667, 0.8333, 0.2255], ["Si", 0.0, 0.0, 0.2255], ["Si", 0.1667, 0.3333, 0.2255], ["Si", 0.3333, 0.6667, 0.2255], ["Si", 0.3333, 0.1667, 0.2255], ["Si", 0.5, 0.5, 0.2255], ["Si", 0.6667, 0.8333, 0.2255], ["Si", 0.5, 1.0, 0.2255], ["Si", 0.6667, 0.3333, 0.2255], ["Si", 0.8333, 0.6667, 0.2255], ["Si", 0.8333, 0.1667, 0.2255], ["C", 0.1667, 0.6667, 0.2396], ["C", 0.3333, 0.0, 0.2396], ["C", 0.1667, 0.1667, 0.2396], ["C", 0.3333, 0.5, 0.2396], ["C", 0.5, 0.8333, 0.2396], ["C", 0.5, 0.3333, 0.2396], ["C", 0.6667, 0.6667, 0.2396], ["C", 0.8333, 0.0, 0.2396], ["C", 0.6667, 0.1667, 0.2396], ["C", 0.8333, 0.5, 0.2396], ["C", 0.0, 0.8333, 0.2396], ["C", 0.0, 0.3333, 0.2396], ["H", 0.1667, 0.6667, 0.2635], ["H", 0.3333, 0.0, 0.2635], ["H", 0.1667, 0.1667, 0.2635], ["H", 0.3333, 0.5, 0.2635], ["H", 0.5, 0.8333, 0.2635], ["H", 0.5, 0.3333, 0.2635], ["H", 0.6667, 0.6667, 0.2635], ["H", 0.8333, 0.0, 0.2635], ["H", 0.6667, 0.1667, 0.2635], ["H", 0.8333, 0.5, 0.2635], ["H", 0.0, 0.8333, 0.2635], ["H", 0.0, 0.3333, 0.2635], ["Zr", 0.6361, 0.6858, 0.6818], ["N", 0.1992, 0.843, 0.6507], ["N", 0.1499, 0.8328, 0.9581], ["O", 0.57, 0.0416, 0.764], ["Zr", 0.628, 0.5117, 0.8181], ["O", 0.8182, 0.0052, 0.7319], ["O", 0.4654, 0.3178, 0.8371], ["O", 0.6938, 0.0183, 0.9178], ["O", 0.1315, 0.6291, 0.8328], ["O", 0.8962, 0.9786, 0.8222], ["Zr", 0.8053, 0.7875, 0.9369], ["B", 0.7763, 0.1781, 0.6847], ["N", 0.2172, 0.5287, 0.7953], ["N", 0.081, 0.6747, 0.8857], ["Zr", 0.5342, 0.3858, 0.9349], ["N", 0.4846, 0.5884, 0.8095], ["B", 0.4874, 0.369, 0.7187], ["O", 0.1683, 0.3524, 0.6502], ["B", 0.219, 0.8782, 0.721], ["N", 0.5553, 0.7463, 0.8543], ["O", 0.1988, 0.0002, 0.7059], ["O", 0.4157, 0.2291, 0.7299], ["O", 0.5283, 0.1411, 0.8493], ["B", 0.6902, 0.5129, 0.8822], ["O", 0.3571, 0.8847, 0.8114], ["B", 0.4392, 0.6149, 0.8386], ["O", 0.6477, 0.3369, 0.6489], ["O", 0.3603, 0.9123, 0.7087], ["O", 0.707, 0.4147, 0.7948], ["O", 0.4794, 0.0107, 0.9646], ["Zr", 0.8657, 0.4763, 0.7666], ["O", 0.1228, 0.2119, 0.7332], ["B", 0.548, 0.2733, 0.8543], ["O", 0.0116, 0.2077, 0.794], ["Zr", 0.5403, 0.8419, 0.8991], ["Zr", 0.0152, 0.5262, 0.7001], ["O", 0.1663, 0.3232, 0.9649], ["O", 0.1754, 0.4836, 0.6937], ["N", 0.2896, 0.5205, 0.848], ["B", 0.3627, 0.0129, 0.9004], ["N", 0.7439, 0.0519, 0.8008], ["N", 0.8233, 0.5385, 0.7254], ["N", 0.8384, 0.791, 0.7133], ["B", 0.7298, 0.0128, 0.9476], ["O", 0.4991, 0.4957, 0.7263], ["O", 0.3386, 0.7123, 0.6489], ["Zr", 0.2179, 0.1135, 0.7539], ["N", 0.8211, 0.1476, 0.9621], ["O", 0.6521, 0.3708, 0.8744], ["N", 0.7656, 0.132, 0.6534], ["B", 0.8761, 0.9162, 0.7349], ["O", 0.0132, 0.4939, 0.9599], ["B", 0.6141, 0.042, 0.6641], ["O", 0.3728, 0.8849, 0.9024], ["O", 0.9772, 0.9395, 0.7565], ["Zr", 0.9996, 0.8647, 0.8026], ["O", 0.8115, 0.6505, 0.9648], ["Zr", 0.2204, 0.7353, 0.7843], ["Zr", 0.0783, 0.0217, 0.8814], ["B", 0.2068, 0.5567, 0.8267], ["O", 0.8538, 0.689, 0.6527], ["O", 0.1421, 0.4658, 0.9113], ["O", 0.3492, 0.1643, 0.6508], ["O", 0.7352, 0.8141, 0.8924], ["Zr", 0.222, 0.3131, 0.8119], ["O", 0.3368, 0.7157, 0.7498], ["B", 0.431, 0.0926, 0.9514], ["O", 0.1026, 0.7436, 0.7081], ["O", 0.0021, 0.6757, 0.7831], ["N", 0.6952, 0.6094, 0.8598], ["N", 0.4863, 0.5219, 0.9607], ["B", 0.6687, 0.7228, 0.8685], ["O", 0.5307, 0.7537, 0.7031], ["B", 0.8371, 0.6676, 0.7224], ["O", 0.5575, 0.3547, 0.6927], ["Zr", 0.0396, 0.8594, 0.6742], ["O", 0.4503, 0.1229, 0.9211], ["O", 0.341, 0.6528, 0.9632], ["O", 0.0119, 0.9991, 0.6506], ["Zr", 0.962, 0.2368, 0.7416], ["O", 0.3624, 0.1624, 0.9645], ["B", 0.4253, 0.6052, 0.9481], ["O", 0.6648, 0.8192, 0.6492], ["B", 0.6972, 0.1167, 0.7787], ["O", 0.6495, 0.3315, 0.9631], ["B", 0.0688, 0.8985, 0.9472], ["N", 0.6252, 0.0834, 0.6955], ["O", 0.8856, 0.279, 0.7013], ["B", 0.0979, 0.7117, 0.8553], ["N", 0.2731, 0.0371, 0.8809], ["Zr", 0.2321, 0.3676, 0.8866], ["O", 0.3266, 0.3419, 0.7735], ["O", 0.3995, 0.3653, 0.9026], ["B", 0.5782, 0.4013, 0.6629], ["B", 0.3331, 0.8369, 0.654], ["O", 0.2226, 0.901, 0.7524], ["O", 0.7736, 0.7194, 0.8007], ["B", 0.13, 0.4421, 0.6648], ["Zr", 0.0102, 0.2852, 0.9376], ["O", 0.4428, 0.6484, 0.9182], ["O", 0.7058, 0.549, 0.912], ["N", 0.2003, 0.0736, 0.7999], ["N", 0.4747, 0.9781, 0.6498], ["N", 0.0899, 0.8315, 0.8397], ["Zr", 0.5298, 0.898, 0.7312], ["N", 0.6813, 0.8648, 0.9596], ["O", 0.1656, 0.2102, 0.8517], ["N", 0.0647, 0.1783, 0.906], ["O", 0.5861, 0.7751, 0.7646], ["N", 0.0286, 0.4886, 0.6537], ["Zr", 0.1497, 0.6637, 0.9244], ["Zr", 0.4216, 0.1119, 0.6877], ["Zr", 0.6632, 0.827, 0.8064], ["O", 0.0277, 0.4579, 0.7436], ["O", 0.7991, 0.252, 0.7673], ["O", 0.014, 0.8722, 0.9165], ["Zr", 0.3161, 0.0258, 0.8331], ["B", 0.8899, 0.0902, 0.8065], ["N", 0.536, 0.4994, 0.6525], ["Zr", 0.3977, 0.5677, 0.764], ["N", 0.99, 0.9583, 0.9619]]}, "definitions": "The barrier for holes is the channel's valence edge less the insulator's, and that for electrons is the insulator's conduction edge less the channel's. By our own rule, the glass's valence edge passes over one filled level for every 20 anions, which in oxides usually puts it 0.2 to 0.7 eV under the highest, and with nitrogen can put it further. Its conduction edge passes over up to as many empty levels that are spread over fewer than ten atoms.", "run_times": ["r²SCAN and HSE06 on the channel's crystal (8 atoms): 8 s on 16 vCPUs (Intel Xeon).", "melt, quench and vibrations of the glass with PET-MAD, 6 runs (116 atoms): 2,058 to 3,428 s each on 4 vCPUs (AMD EPYC).", "r²SCAN relaxation of the glass in the DFT code, 6 runs (116 atoms): 168 to 558 s each on 16 vCPUs (AMD EPYC, Intel Xeon).", "levels of the glass in the DFT code, once with HSE06 and twice with dielectric-dependent PBE0, 6 runs (116 atoms): 211 to 579 s each on 16 vCPUs (AMD EPYC, Intel Xeon).", "melt and quench of the insulator on the channel with PET-MAD, 10 runs (289 atoms): 886 to 1,670 s each on 16 vCPUs (AMD EPYC, Intel Xeon).", "r²SCAN relaxation of the stack in the DFT code, 10 runs (385 atoms): 208 to 680 s each on 16 vCPUs (AMD EPYC, Intel Xeon)."]}